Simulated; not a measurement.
{"formula": "LiAgPtF6", "space_group": "P-31c", "property": "spin–orbit splittings at the band edges", "method": {"name": "r²SCAN with spin–orbit coupling", "program": "dft", "known_error": "In our tests on 11 semiconductors with no atom heavier than tellurium, r²SCAN's split-off energies were typically 5% under the measured ones (in Carrier and Wei, arXiv:cond-mat/0403409), while its gaps are usually too narrow, and its spin splittings have had only one test against measurement (Sakano et al., arXiv:1205.3005)."}, "notes": ["The bands, and so the gap, were made self-consistent with spin–orbit coupling, with no atom moved.", "The crystal has an inversion, which with time reversal keeps every level twofold, so no band's spins are split.", "Coordinates of k are in the reciprocal axes of the conventional cell.", "The remaining notes are on the crystal's structure and ground state.", "r²SCAN puts Cu's and Ag's filled d levels too high, so such a compound's gap is typically 1 to 2 eV too narrow, and can close."], "values": {"r²SCAN_gap_without_the_coupling_eV": 2.08, "r²SCAN_gap_with_the_coupling_eV": 2.08, "valence_top_at": "Γ", "conduction_bottom_at": "near k = (0.5, −0.25, 0.33)", "valence_spin_splitting_meV": 0, "valence_spin_splitting_coefficient_α_eV_Å": 0, "conduction_spin_splitting_meV": 0, "conduction_spin_splitting_coefficient_α_eV_Å": 0}, "structure": {"cell": {"a": 5.208, "c": 10.461}, "sites": [["Li", "2c", "1/3", "2/3", 0.25], ["Ag", "2b", 0, 0, 0], ["Pt", "2d", "2/3", "1/3", 0.25], ["F", "12i", 0.0118, 0.3619, 0.6475]], "relaxed_in": "r²SCAN", "starting_structure": "a calculated one from the Alexandria database"}, "ground_state": {"method": "r²SCAN", "program": "dft", "energy_above_hull_meV_per_atom": 10, "magnetic_order": "none"}, "notes_on_the_results": {"notes": ["Without the coupling, neither edge is a threefold level that lies clear of the other bands, so no split-off energy is given."]}, "run_times": {"this_property": ["r²SCAN+SOC single point with band energies (18 atoms, 48 k-points, with a search for the band edges over many further k-points): 10 s on 16 vCPUs (AMD EPYC)."]}}